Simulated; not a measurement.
{"formula": "LaNbO4", "space_group": "I4_1/a", "property": "band gap under pressure", "method": {"name": "r²SCAN, from cells of slightly less and more volume with the shape and atoms relaxed, at 0 K", "program": "dft", "known_error": "In our tests of r²SCAN on nine mostly stiff crystals without moments, the gap's dE/d ln V was on average 1.0 eV from the measured one and its dE/dP 7 meV per GPa, though a soft crystal's error per GPa can be many times that."}, "notes": ["The remaining notes are on the crystal's structure and ground state.", "In a wide-gap oxide of Ti, V, Nb, Ta, Mo or W, the gap in r²SCAN is typically 0 to 15% below the measured edge of absorption, by our tests."], "caution": "Some of these results are doubtful; see the notes after them.", "values": {"gap_slope_with_pressure_meV_per_GPa": null, "gap_slope_with_log_volume_eV": null, "least_direct_gap_slope_with_log_volume_eV": -0.82, "hydrostatic_bulk_modulus_GPa": 117}, "measured": ["Measured on LaNbO4 (C2/c): bulk modulus 111 GPa.", "Measured on LaNbO4 (C2/c): bulk modulus 111 GPa (high-pressure study to 3.3 GPa)."], "structure": {"origin_choice": 2, "cell": {"a": 5.406, "c": 11.625}, "sites": [["La", "4a", 0, 0.25, 0.125], ["Nb", "4b", 0, 0.25, 0.625], ["O", "16f", 0.1609, 0.0067, 0.7109]], "relaxed_in": "r²SCAN", "starting_structure": "a calculated one from the Materials Project"}, "ground_state": {"method": "r²SCAN", "program": "dft", "energy_above_hull_meV_per_atom": 0, "band_gap_eV": 4.68, "magnetic_order": "none"}, "notes_on_the_results": {"notes": ["With 2% less and more volume (steps of 0.02 in ln V), and the shape and atoms relaxed, the pressure changes by +2.43 and −2.26 GPa, which is a bulk modulus of 117 GPa. Each 1% of volume changes a by 0.26% and c by 0.47%.", "The r²SCAN gap changes by −6 meV when squeezed and by −9 meV when stretched. Those make no single slope, as the top of the valence bands moves to another k-point when stretched. The squeezed side alone gives a dE/d ln V of 0.29 eV and the stretched side −0.43, and neither counts as a result.", "The least direct gap changes by +15 meV when squeezed and by −18 meV when stretched, so its dE/d ln V is −0.82 eV and its dE/dP is 7.0 meV per GPa.", "In this method a strain lowers the structure's energy, so it is mechanically unstable, and these results are for it with its symmetry kept.", "A slope of under 1 eV in the volume is within the method's error, so even its sign is unsure."]}, "run_times": {"this_property": ["r²SCAN relaxation in a fixed cell, 5 runs (12 atoms, 245 k-points): from 4 s (1 step) to 22 s (4 steps) on 16 vCPUs (AMD EPYC), summing to 56 s.", "r²SCAN single point with band energies, 3 runs (12 atoms, 75 k-points, bands at 28 k-points): 4 s each on 4 vCPUs (AMD EPYC), summing to 12 s.", "Together these used 16 vCPU-minutes."]}}